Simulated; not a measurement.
{"formula": "Ba2MnSe3", "space_group": "Pnma", "property": "phonon spectrum", "method": {"name": "harmonic phonons by finite displacements in r²SCAN+rVV10", "program": "The DFT code for the forces and phonopy 4.13 for the interpolation, with our own scripts for the force constants and sums", "known_error": "In our tests of r²SCAN on magnetic insulators, mostly with a U, the highest optical frequency at Γ, without any longitudinal shift, was typically 1% from the measured one and at worst 35% (17 crystals), and the entropy, which lacks the spins' part, up to 22% too low (4)."}, "notes": ["The force constants are from frozen waves at 8 distinct wavevectors, on a superlattice that is at least 8 Å across.", "Its magnetic state has less symmetry than its space group, as has any distortion that comes with it, which can split modes, and where it makes two kinds of one named point, the softer is listed.", "The LO–TO splitting is from Born charges and ε∞ found by perturbation theory with PBEsol+U, on the crystal as relaxed in PBEsol+U, with a U of 3.9 eV on Mn, so the longitudinal modes and the highest frequency are less sure than the rest.", "On a superlattice under 10 Å across the displacements may be off by 5% or more, since it has few of the long waves on which they rest.", "The sums over the modes are given whether or not the crystal survives to each temperature, and leave out anharmonicity, thermal expansion and the spins' part.", "An instability between the calculated wavevectors could be missed, as could a weak one to a uniform strain.", "The Debye temperature is that of a Debye spectrum with the same mean frequency, and can lie far from the usual one, which rests on the sound waves.", "The dispersion's lines are in the reciprocal axes of the conventional cell, and run from Γ up to the wave that doubles the primitive cell. A point with * is interpolated, which is least sure for the lowest branches, and can make a real mode imaginary. At ζ = 0 the longitudinal modes have their shift for that direction. On a superlattice under 10 Å across, a low mode with * can be off by half or more, as one was in our test of HfVGe. The moments make some equivalent directions unlike. Each line is only one of those, and its indices don't say which.", "Wavevectors q are in the reciprocal axes of the conventional cell.", "The remaining notes are on the crystal's structure and ground state.", "Without a U, the gap in r²SCAN+rVV10 of a compound with moments on an open d shell can be several times too narrow.", "r²SCAN+rVV10 can choose the wrong magnetic order, or give one to a crystal that really has none."], "values": {"has_imaginary_modes": false, "highest_frequency_cm-1": 236, "optical_frequencies_at_gamma_cm-1": [34, 37, 38, 41, 56, 57, 58, 60, 61, 62, 64, 68, 72, 74, 75, 77, 78, 84, 86, 87, 88, 89, 89, 89, 93, 94, 95, 96, 97, 102, 104, 105, 108, 110, 111, 111, 113, 115, 115, 117, 117, 121, 123, 126, 127, 128, 133, 133, 135, 136, 141, 145, 151, 155, 156, 160, 165, 194, 195, 196, 196, 211, 212, 214, 218, 220, 225, 227, 235], "frequencies_at_zone_boundary_cm-1": {"q = (0, 0, 1/2)": [20, 20, 20, 20, 34, 34, 50, 50, 52, 52, 60, 60, 65, 65, 67, 67, 75, 75, 82, 82, 86, 86, 89, 89, 90, 90, 92, 92, 94, 94, 96, 96, 103, 103, 106, 106, 110, 110, 114, 114, 116, 116, 116, 116, 122, 122, 127, 127, 133, 133, 135, 135, 139, 139, 154, 154, 158, 158, 164, 164, 195, 195, 196, 196, 212, 212, 217, 217, 226, 226, 235, 235], "q = (1/2, 0, 0)": [38, 38, 38, 38, 44, 44, 49, 49, 56, 56, 59, 59, 63, 63, 70, 70, 71, 71, 78, 78, 82, 82, 87, 87, 90, 90, 91, 91, 92, 92, 97, 97, 98, 98, 105, 105, 113, 113, 115, 115, 115, 115, 119, 119, 124, 124, 125, 125, 130, 130, 136, 136, 143, 143, 146, 146, 161, 161, 167, 167, 195, 195, 196, 196, 211, 211, 214, 214, 229, 229, 234, 234], "q = (1/2, 0, 1/2)": [38, 38, 39, 39, 40, 40, 48, 48, 62, 62, 64, 64, 64, 64, 66, 66, 68, 68, 74, 74, 81, 81, 88, 88, 88, 88, 89, 89, 95, 95, 96, 96, 102, 102, 106, 106, 114, 114, 115, 115, 115, 115, 115, 115, 124, 124, 125, 125, 130, 130, 134, 134, 144, 144, 146, 146, 162, 162, 166, 166, 195, 195, 196, 196, 212, 212, 213, 213, 229, 229, 234, 234], "q = (0, 1/2, 1/2)": [53, 53, 62, 62, 63, 63, 66, 66, 70, 70, 71, 71, 72, 72, 76, 76, 77, 77, 83, 83, 87, 87, 93, 93, 96, 96, 100, 100, 101, 101, 104, 104, 104, 104, 105, 105, 109, 109, 119, 119, 124, 124, 125, 125, 130, 130, 132, 132, 133, 133, 136, 136, 139, 139, 143, 143, 174, 174, 174, 174, 189, 189, 191, 191, 203, 203, 211, 211, 214, 214, 218, 218], "q = (0, 1/2, 0)": [54, 54, 62, 62, 63, 63, 66, 66, 67, 67, 72, 72, 74, 74, 76, 76, 78, 78, 83, 83, 86, 86, 92, 92, 98, 98, 100, 100, 100, 100, 103, 103, 104, 104, 106, 106, 108, 108, 119, 119, 125, 125, 125, 125, 130, 131, 132, 132, 133, 133, 135, 135, 140, 140, 143, 143, 174, 174, 174, 174, 189, 189, 191, 191, 203, 203, 211, 211, 214, 214, 218, 218], "q = (1/2, 1/2, 1/2)": [59, 59, 60, 60, 65, 65, 65, 65, 70, 70, 70, 70, 75, 75, 75, 75, 82, 82, 82, 82, 87, 87, 87, 87, 99, 99, 99, 99, 102, 102, 102, 102, 106, 106, 106, 106, 109, 109, 109, 109, 128, 128, 128, 128, 130, 130, 130, 130, 136, 136, 136, 136, 139, 139, 139, 139, 174, 174, 174, 174, 190, 190, 190, 190, 205, 205, 205, 205, 217, 217, 217, 217], "q = (1/2, 1/2, 0)": [60, 60, 60, 60, 64, 64, 64, 64, 69, 69, 69, 69, 75, 75, 75, 75, 83, 83, 83, 83, 86, 86, 86, 86, 99, 99, 99, 99, 102, 102, 102, 102, 106, 106, 106, 106, 109, 109, 109, 109, 128, 128, 128, 128, 130, 130, 130, 130, 136, 136, 136, 136, 139, 139, 139, 139, 174, 174, 174, 174, 190, 190, 190, 190, 205, 205, 205, 205, 217, 217, 217, 217]}, "dispersion_cm-1": {"(ζ, 0, 0)": {"ζ = 0": [0, 0, 0, 34, 37, 39, 41, 56, 57, 58, 59, 61, 62, 64, 68, 72, 73, 75, 77, 78, 84, 86, 87, 88, 89, 89, 89, 93, 94, 96, 97, 101, 102, 104, 105, 110, 111, 111, 113, 115, 115, 116, 117, 117, 121, 123, 126, 127, 128, 133, 135, 136, 141, 145, 149, 152, 155, 156, 160, 171, 194, 195, 196, 197, 212, 212, 214, 220, 225, 227, 232, 235], "ζ = 1/4*": [19, 21, 31, 39, 40, 41, 44, 53, 54, 55, 59, 61, 64, 65, 70, 72, 73, 73, 78, 80, 83, 84, 84, 86, 88, 89, 90, 91, 93, 96, 96, 99, 100, 104, 105, 108, 112, 112, 112, 113, 115, 116, 118, 120, 122, 124, 126, 127, 130, 131, 136, 136, 142, 144, 145, 150, 158, 159, 163, 170, 195, 195, 196, 196, 211, 213, 213, 217, 227, 229, 233, 235], "ζ = 1/2": [38, 38, 38, 38, 44, 44, 49, 49, 56, 56, 59, 59, 63, 63, 70, 70, 71, 71, 78, 78, 82, 82, 87, 87, 90, 90, 91, 91, 92, 92, 97, 97, 98, 98, 105, 105, 113, 113, 115, 115, 115, 115, 119, 119, 124, 124, 125, 125, 130, 130, 136, 136, 143, 143, 146, 146, 161, 161, 167, 167, 195, 195, 196, 196, 211, 211, 214, 214, 229, 229, 234, 234]}, "(0, ζ, 0)": {"ζ = 0": [0, 0, 0, 34, 37, 39, 41, 56, 57, 58, 59, 62, 62, 64, 68, 72, 73, 75, 77, 78, 84, 86, 87, 88, 89, 89, 90, 93, 94, 95, 96, 97, 102, 104, 105, 108, 110, 111, 111, 113, 115, 115, 117, 117, 121, 123, 127, 128, 133, 133, 135, 136, 141, 145, 150, 151, 155, 156, 160, 165, 195, 196, 197, 211, 212, 214, 218, 220, 222, 225, 227, 235], "ζ = 1/4*": [39, 43, 44, 50, 53, 56, 62, 64, 65, 67, 67, 68, 69, 70, 75, 75, 76, 79, 79, 82, 83, 84, 86, 88, 92, 92, 95, 96, 97, 97, 99, 100, 102, 105, 107, 109, 109, 113, 113, 115, 124, 124, 125, 126, 127, 128, 128, 129, 131, 132, 133, 133, 142, 144, 144, 147, 154, 156, 157, 158, 197, 198, 202, 207, 210, 213, 214, 214, 215, 215, 222, 225], "ζ = 1/2": [54, 54, 62, 62, 63, 63, 66, 66, 67, 67, 72, 72, 74, 74, 76, 76, 78, 78, 83, 83, 86, 86, 92, 92, 98, 98, 100, 100, 100, 100, 103, 103, 104, 104, 106, 106, 108, 108, 119, 119, 125, 125, 125, 125, 130, 131, 132, 132, 133, 133, 135, 135, 140, 140, 143, 143, 174, 174, 174, 174, 189, 189, 191, 191, 203, 203, 211, 211, 214, 214, 218, 218]}, "(0, 0, ζ)": {"ζ = 0": [0, 0, 0, 34, 37, 39, 41, 56, 57, 58, 59, 61, 62, 64, 68, 72, 73, 75, 77, 78, 84, 86, 87, 89, 89, 89, 90, 93, 95, 96, 97, 97, 102, 104, 106, 108, 110, 111, 111, 113, 115, 115, 117, 119, 121, 123, 126, 127, 133, 133, 135, 136, 138, 141, 151, 155, 156, 160, 161, 165, 194, 195, 196, 197, 211, 212, 215, 218, 225, 227, 235, 235], "ζ = 1/4*": [10, 10, 18, 28, 29, 45, 46, 49, 55, 57, 60, 60, 63, 65, 66, 69, 74, 76, 80, 83, 84, 85, 87, 89, 89, 90, 91, 94, 94, 95, 97, 97, 102, 103, 106, 107, 110, 111, 112, 113, 115, 115, 116, 118, 121, 123, 126, 127, 133, 133, 135, 136, 138, 140, 152, 155, 157, 159, 162, 165, 194, 195, 196, 196, 211, 212, 216, 218, 225, 227, 235, 236], "ζ = 1/2": [20, 20, 20, 20, 34, 34, 50, 50, 52, 52, 60, 60, 65, 65, 67, 67, 75, 75, 82, 82, 86, 86, 89, 89, 90, 90, 92, 92, 94, 94, 96, 96, 103, 103, 106, 106, 110, 110, 114, 114, 116, 116, 116, 116, 122, 122, 127, 127, 133, 133, 135, 135, 139, 139, 154, 154, 158, 158, 164, 164, 195, 195, 196, 196, 212, 212, 217, 217, 226, 226, 235, 235]}}, "density_of_states": {"bin_width_cm-1": 20, "percent_of_modes": [0, 2, 8, 16, 17, 15, 16, 8, 3, 4, 9, 3]}, "mean_frequency_cm-1": 118, "mean_frequency_by_element_cm-1": {"Ba": 87, "Mn": 165, "Se": 124}, "debye_temperature_of_the_mean_frequency_K": 227, "widest_gap_cm-1": 13, "branch_groups": [{"branches": 60, "range_cm-1": [0, 175], "kinetic_energy_percent": {"Se": 52, "Ba": 40}}, {"branches": 12, "range_cm-1": [188, 236], "kinetic_energy_percent": {"Mn": 60, "Se": 38}}], "zero_point_energy_meV_per_atom": 22.0, "vibrational_free_energy_meV_per_atom": {"50 K": 21, "100 K": 15, "200 K": -11, "298 K": -49, "600 K": -210, "1000 K": -482}, "vibrational_entropy_J_per_K_mol_atoms": {"50 K": 6.3, "100 K": 17.2, "200 K": 32.2, "298 K": 41.7, "600 K": 58.9, "1000 K": 71.6}, "isochoric_heat_capacity_J_per_K_mol_atoms": {"50 K": 11.5, "100 K": 19.4, "200 K": 23.3, "298 K": 24.2, "600 K": 24.7, "1000 K": 24.9}, "isochoric_specific_heat_at_298_K_J_per_g_K": 0.256, "mean_on_site_force_constant_N_per_m": {"Ba": 69, "Mn": 99, "Se": 81}, "rms_displacement_along_one_axis_at_298_K_Å": {"Ba": 0.104, "Mn": 0.105, "Se": 0.104}, "rms_displacement_along_one_axis_at_0_K_Å": {"Ba": 0.04, "Mn": 0.048, "Se": 0.045}, "rms_displacement_by_axis_at_298_K_Å": {"Ba": {"a": 0.108, "b": 0.099, "c": 0.106}, "Mn": {"a": 0.105, "b": 0.103, "c": 0.107}, "Se": {"a": 0.106, "b": 0.103, "c": 0.105}}}, "structure": {"cell": {"a": 9.117, "b": 4.46, "c": 17.721}, "sites": [["Ba", "4c", 0.0813, 0.25, 0.2129], ["Ba", "4c", 0.2436, 0.25, 0.9568], ["Mn", "4c", 0.1278, 0.25, 0.6336], ["Se", "4c", -0.0016, 0.25, 0.3996], ["Se", "4c", 0.1827, 0.25, 0.7731], ["Se", "4c", 0.3757, 0.25, 0.572]], "relaxed_in": "r²SCAN+rVV10", "starting_structure": "a measured one from the Crystallography Open Database"}, "ground_state": {"method": "r²SCAN+rVV10", "program": "dft", "energy_above_hull_meV_per_atom": 0, "magnetic_order": "antiferromagnetic"}, "notes_on_the_results": {"notes": ["The optical frequencies at Γ are without the shift of the longitudinal modes, which takes none above the highest.", "The zone's boundary is listed only where a wave doubles the cell. The softest mode there has 50% of its kinetic energy on Ba and 41% on Se.", "The forces are those of its calculated antiferromagnetic order at 0 K."]}, "run_times": {"this_property": ["r²SCAN+rVV10 single point, 160 runs (spin-polarised): from 70 s (48 atoms, 24 k-points) to 5.4 min (96 atoms, 12 k-points) on 16 vCPUs (AMD EPYC), summing to 8.3 h.", "r²SCAN+rVV10 single point, 3 runs (96 atoms, 12 k-points, spin-polarised): 1.9 to 2.6 min each on 32 vCPUs (AMD EPYC), summing to 6.7 min.", "PBEsol+U single point, 2 runs (48 atoms, spin-polarised): 29 s (8 k-points) and 43 s (36 k-points) on 16 vCPUs (AMD EPYC).", "PBEsol+U relaxation (48 atoms, 8 k-points, spin-polarised, 5 steps): 44 s on 16 vCPUs (AMD EPYC).", "PBEsol+U single point with band energies, 2 runs (48 atoms, 36 k-points, spin-polarised): 64 s (bands at 5 k-points) and 2.5 min (bands at 34 k-points) on 16 vCPUs (AMD EPYC).", "PBEsol+U DFPT permittivity and Born charges with their ground state (48 atoms, 12 k-points, 72-point k-mesh for the field's response in a reduced basis, spin-polarised): 24 min on 32 vCPUs (AMD EPYC).", "phonopy, phonon spectrum and thermal properties from given force constants (24 atoms): 10 s on 4 vCPUs (Intel Xeon).", "phonopy, phonon density of states from given force constants (24 atoms): 2 s on 4 vCPUs (Intel Xeon).", "phonopy, phonon dispersion from given force constants (24 atoms): 2 s on 4 vCPUs (Intel Xeon).", "Together these used 150 vCPU-hours."]}}